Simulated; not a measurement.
{"formula": "ScMo5", "space_group": "Cmmm", "property": "plasma frequency and Fermi velocity", "method": {"name": "r²SCAN", "program": "The DFT code and BoltzTraP2 26.3.1", "known_error": "In our tests on 28 metals, its plasma frequencies missed the measured ones by 13% in the median and were mostly too high, most of all in the magnets Fe and FeSn, at 1.7 and 2.6 times the measured."}, "notes": ["BoltzTraP2 interpolated the bands from 941 irreducible k-points. The sums over the Fermi surface are at 300 K, without spin–orbit coupling. The plasma frequency is Drude's, unscreened. All electrons are taken to have one mean free path λ, which isn't calculated. Correlations that make electrons heavier are left out."], "structure": {"cell": {"a": 4.461, "b": 9.676, "c": 4.505}, "sites": [["Sc", "2a", 0, 0, 0], ["Mo", "2c", 0.5, 0, 0.5], ["Mo", "4i", 0, 0.3241, 0], ["Mo", "4j", 0, 0.1724, 0.5]], "relaxed_in": "r²SCAN", "starting_structure": "a calculated one from the Alexandria database"}, "values": {"plasma_frequency_eV": 5.61, "rms_fermi_velocity_1e5_m_per_s": 6.19, "resistivity_times_mean_free_path_1e-16_ohm_m2": 10.3, "lowest_plasma_frequency_eV": 4.73, "highest_plasma_frequency_eV": 6.1, "resistivity_times_mean_free_path_along_best_axis_1e-16_ohm_m2": 9.11, "resistivity_times_mean_free_path_along_worst_axis_1e-16_ohm_m2": 13.3}, "ground_state": {"method": "r²SCAN", "program": "dft", "energy_above_hull_meV_per_atom": 22, "magnetic_order": "none"}, "notes_on_the_results": {"notes": ["The plasma frequency is 6.10 eV along c, 5.89 along a and 4.73 along b, with a root mean square of 5.61. On their own k-mesh, these sums have 0.51 states per eV and atom at the Fermi level.", "The resistivity times λ is 9.11 × 10⁻¹⁶ Ω m² along c, 9.34 along a and 13.3 along b, with a harmonic mean of 10.3."]}, "run_times": {"this_property": ["r²SCAN single point with band energies, 3 runs (6 atoms, 480 k-points): from 14 s (bands at 144 k-points) to 25 s (bands at 320 k-points) on 4 vCPUs (AMD EPYC), summing to 59 s.", "r²SCAN single point with band energies, 2 runs (6 atoms, 480 k-points): 8 s (bands at 360 k-points) and 10 s (bands at 941 k-points) on 16 vCPUs (AMD EPYC).", "BoltzTraP2, band interpolation and Boltzmann transport, 3 runs (6 atoms, 7 bands): from 8 s (144 irreducible k-points) to 14 s (941 irreducible k-points) on 4 vCPUs (AMD EPYC), summing to 33 s.", "Together these used 11 vCPU-minutes."]}}